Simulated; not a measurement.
{"title": "P (second layer) + Si (top layer) → P (top layer) + Si (second layer), on Si(001)-2×1, strained by −3.0% in its plane", "sort": "direct exchange between the top two layers", "process": "epitaxy on Si from the vapour, or its doping, pretreatment or contamination", "equation": "P (second layer) + Si (top layer) → P (top layer) + Si (second layer)", "surface": "Si(001)-2×1, strained by −3.0% in its plane: rows of dimers, eight to a cell. It is clean.", "series": [{"series": "direct exchange between the top two layers, as the strain changes (dopant: P; crystal: Si; face: (001)-2×1; cover: none)", "what_changes": "the strain", "here": "strained by −3.0% in its plane"}, {"series": "direct exchange between the top two layers, as the dopant changes (crystal: Si; face: (001)-2×1; cover: none; strain: strained by −3.0% in its plane)", "what_changes": "the dopant", "here": "P"}], "method": {"slab": "The slab has 7 atomic layers, and was built, before its strain, at the bulk's r²SCAN+rVV10 lattice constants. Its lowest two layers are held, as is the underside's ending of H. The top's reconstruction and cover were chosen, and weren't tested against others. For this record DFT relaxed all but the 64 held atoms of the slab's 144 (Si₁₁₁PH₃₂), in a periodic cell of 14.91 by 14.91 Å at 90° (2.22 nm²) that is 22.5 Å high.", "dft": "Plane-wave PAW DFT in our DFT code, with a cutoff of 510 eV (around which the plane waves fade out), the single k-point (0.25, 0.25), Gaussian smearing of 0.02 eV and a dipole correction. Structures were converged on r²SCAN+rVV10's own forces, to 0.03 eV/Å unless a doubt says otherwise, by our optimiser, in which a learned potential only chooses the next point. Each energy is then a single point with a search for lower electronic states, magnetic ones included. The values in HSE06-D3(BJ), rev-vdW-DF2 and RPBE are such single points on r²SCAN+rVV10's structures, and not those methods' own minima or saddles. RPBE has no dispersion term, so can put a state that dispersion binds, as it does a large adsorbed molecule, far too high.", "search": "Paths were searched with the potential PET-MAD (PET-MAD-S 1.6, learned from r²SCAN without spin), with D3(BJ) added. It relaxed 32 chains of images to 2 given ends, and found 32 paths, repeats included. One of the lowest paths was then tried in DFT. Each saddle has a negative curvature in DFT, and was followed down on both sides. A lower path, or another reaction altogether, may exist.", "zero_point_terms": "They are harmonic, from the vibrations of 7 atoms at and around the reacting bonds, with all the others held. Each is for r²SCAN+rVV10's own states, and needn't suit a method whose value is between others.", "warnings": "The optimiser's points go through the program's interface for dynamics, which can warn of a trajectory's energy whenever the search jumps to an unrelated structure. A real change of electronic state at a given structure shows against its single point, and is then listed as a doubt."}, "known_errors": ["This sort of step hasn't been checked against measurements. Where 17 of our saddles' energies from the gas were set against experiments, mostly for small molecules on silicon and metals, r²SCAN+rVV10 was off by 0.38 eV on average (70% of their mean size), and too low in 16. On the same structures the error was 0.30 eV (55%) in rev-vdW-DF2, 0.28 eV (51%) in RPBE.", "In 94 random steps of this kind, a second search with two to four times the tries found a path more than 0.1 eV lower, or one with no barrier, in 6, where barriers averaged 1.0 eV. Six slower ones hadn't ended, and neither search can find a mechanism that wasn't among its routes.", "On our structures, mostly of non-metals, VASP's single points repeated 133 of r²SCAN+rVV10's barriers to 0.008 eV on average (1% of their mean size), and 159 reaction energies to 0.012 eV (1%). A finer k-mesh moved such values by under 0.01 eV on average (under 1%), and by 0.17 eV at most.", "Energies are electronic ones, extrapolated to no smearing, with no zero-point, thermal or entropy terms and no spin–orbit coupling. They hold for this slab and coverage, and the slab's size wasn't varied for this case."], "doubts": ["Some of these results are doubtful; see the notes after them."], "reacting_bonds": {"site_and_mechanism": "the two bonded atoms swap places directly, with no adatom or vacancy to help"}, "outcome": "6 saddles were found on the path.", "values": [{"quantity": "barrier", "definition": "The energy of saddle 4 less that of the surface before the step. It's the path's largest rise from a minimum to a later saddle.", "eV": {"r²SCAN+rVV10": 1.28, "HSE06-D3(BJ)": 1.48, "rev-vdW-DF2": 1.1, "RPBE": 1.07}, "agreement": "The slab's 3 methods with dispersion span 0.38 eV, or 30% of r²SCAN+rVV10's value.", "zero_point_term_to_add_eV": {"r²SCAN+rVV10": -0.04}}, {"quantity": "reverse barrier", "definition": "The energy of saddle 4 less that of the path's end. It's the largest such rise on the way back from the path's end.", "eV": {"r²SCAN+rVV10": 1.96, "HSE06-D3(BJ)": 2.13, "rev-vdW-DF2": 1.67, "RPBE": 1.68}, "agreement": "The slab's 3 methods with dispersion span 0.46 eV, or 23% of r²SCAN+rVV10's value.", "zero_point_term_to_add_eV": {"r²SCAN+rVV10": -0.06}}, {"quantity": "reaction energy", "definition": "The energy of the path's end less that of the surface before the step. It's negative where the step releases energy. The product is the minimum in which this path ends, and may not be the lowest.", "eV": {"r²SCAN+rVV10": -0.69, "HSE06-D3(BJ)": -0.65, "rev-vdW-DF2": -0.57, "RPBE": -0.6}, "agreement": "The slab's 3 methods with dispersion agree on the sign, and span 0.12 eV, or 17% of r²SCAN+rVV10's value. RPBE, without dispersion, has the same sign as r²SCAN+rVV10.", "zero_point_term_to_add_eV": {"r²SCAN+rVV10": 0.01}}, {"quantity": "reaction energy to the lowest product found", "definition": "The same equation's energy, to the lowest product of a separate search over sites and conformers, which was built by rule and relaxed by DFT. No path to that product was calculated. This case's series take this value. In it P23 is bonded to Si11, Si27 and Si12; Si11 is bonded to P23, Si39, Si38 and Si7.", "eV": {"r²SCAN+rVV10": -0.75, "HSE06-D3(BJ)": -0.71, "rev-vdW-DF2": -0.63, "RPBE": -0.65}, "agreement": "The slab's 3 methods with dispersion agree on the sign, and span 0.12 eV, or 16% of r²SCAN+rVV10's value. RPBE, without dispersion, has the same sign as r²SCAN+rVV10."}], "rate_constants": {"about": "log₁₀ of rates in s⁻¹ over one saddle at one site, by harmonic transition-state theory. Each takes its method's energies, and r²SCAN+rVV10's quantum vibrations of the atoms that the zero-point terms cover, with those under 50 cm⁻¹ raised to that. The spread is that of the methods with dispersion. It isn't the whole error, since tunnelling, other paths, anharmonic motion and the other atoms' entropy are left out. None is given where a barrier is too low for the theory, or from a molecule that the method binds by under 3kT. They haven't been checked against measurements, and aren't rates of growth or etching.", "tables": [{"of": "From the surface before the step over saddle 4.", "rates": [{"celsius": 400, "log10_per_second": {"r²SCAN+rVV10": 4.1, "HSE06-D3(BJ)": 2.5, "rev-vdW-DF2": 5.4, "RPBE": 5.6}, "spread_in_decades": 2.9}, {"celsius": 600, "log10_per_second": {"r²SCAN+rVV10": 6.2, "HSE06-D3(BJ)": 5.1, "rev-vdW-DF2": 7.2, "RPBE": 7.4}, "spread_in_decades": 2.1}, {"celsius": 800, "log10_per_second": {"r²SCAN+rVV10": 7.6, "HSE06-D3(BJ)": 6.6, "rev-vdW-DF2": 8.4, "RPBE": 8.6}, "spread_in_decades": 1.8}, {"celsius": 1000, "log10_per_second": {"r²SCAN+rVV10": 8.5, "HSE06-D3(BJ)": 7.7, "rev-vdW-DF2": 9.2, "RPBE": 9.3}, "spread_in_decades": 1.5}]}, {"of": "Backwards from the path's end over saddle 4.", "rates": [{"celsius": 400, "log10_per_second": {"r²SCAN+rVV10": -0.8, "HSE06-D3(BJ)": -2.0, "rev-vdW-DF2": 1.4, "RPBE": 1.4}, "spread_in_decades": 3.4}, {"celsius": 600, "log10_per_second": {"r²SCAN+rVV10": 2.6, "HSE06-D3(BJ)": 1.6, "rev-vdW-DF2": 4.3, "RPBE": 4.2}, "spread_in_decades": 2.7}, {"celsius": 800, "log10_per_second": {"r²SCAN+rVV10": 4.7, "HSE06-D3(BJ)": 3.9, "rev-vdW-DF2": 6.0, "RPBE": 6.0}, "spread_in_decades": 2.1}, {"celsius": 1000, "log10_per_second": {"r²SCAN+rVV10": 6.1, "HSE06-D3(BJ)": 5.5, "rev-vdW-DF2": 7.3, "RPBE": 7.3}, "spread_in_decades": 1.8}]}]}, "notes": ["HSE06-D3(BJ)'s values are less sure, since the program warned of the surface before the step, saddle 1, saddle 2, saddle 3, saddle 4, saddle 5, intermediate 5, saddle 6 and the path's end (dispersion reference change)."], "states": {"about": "All of these are r²SCAN+rVV10's, unless a key names another method. An atom's number is its place in the cell, and a bonded neighbour is any atom within about 1.3 times the sum of the covalent radii, which at a saddle can be a mere contact. Energies count from the surface before the step, with any arriving gas far away. An imaginary wavenumber is from DFT's curvature along a direction that the optimiser's model gave, so its size is a lower limit. Bader's charges are left out where their basins were doubtful, and on a slab with covalent bonds between like atoms, where their signs can mislead. Löwdin's are on another scale, and are too positive by the electrons that their orbitals miss, as their mean shows. Atoms' moments are Hirshfeld's. A slab's gap and edges are those of the whole thin slab at its k-points, surface states and underside included, so they aren't the material's own. Those points omit Γ, so they can overstate even the slab's gap, and serve only to compare states. The dipole is the whole cell's, and is positive where its positive end is on top.", "in_order": [{"state": "the surface before the step", "is": "a minimum", "energy_eV": 0.0, "bonded_neighbours_Å": {"P23": "Si11 2.27, Si39 2.28, Si38 2.32, Si7 2.37", "Si7": "P23 2.37, Si19 2.38, Si8 2.42"}, "loewdin_charges_e": {"P23": 0.03, "Si7": -0.09, "mean of all atoms": 0.04}, "moments_muB": {"cell": 1.0, "Si8": 0.55}, "gap_eV": {"r²SCAN+rVV10": 0.51, "HSE06-D3(BJ)": 0.82}, "band_edges_from_the_vacuum_eV": {"r²SCAN+rVV10": {"highest_filled": -5.12, "lowest_empty": -4.61}, "HSE06-D3(BJ)": {"highest_filled": -5.22, "lowest_empty": -4.4}}, "dipole_e_Å": -0.37}, {"state": "the path's start", "is": "a minimum", "energy_eV": 0.0}, {"state": "saddle 1", "is": "a saddle", "energy_eV": 0.32, "imaginary_wavenumber_per_cm": 312, "bonded_neighbours_Å": {"P23": "Si11 2.28, Si39 2.29, Si7 2.32, Si38 2.33", "Si7": "P23 2.32, Si19 2.33, Si8 2.34"}, "loewdin_charges_e": {"P23": 0.02, "Si7": 0.03, "mean of all atoms": 0.04}, "moments_muB": {"cell": 1.0, "Si7": 0.35, "Si8": 0.25}, "gap_eV": {"r²SCAN+rVV10": 0.37, "HSE06-D3(BJ)": 0.64}, "dipole_e_Å": -0.38}, {"state": "intermediate 1", "is": "a minimum", "energy_eV": 0.27}, {"state": "saddle 2", "is": "a saddle", "energy_eV": 0.38, "imaginary_wavenumber_per_cm": 166, "bonded_neighbours_Å": {"P23": "Si11 2.28, Si7 2.29, Si39 2.31, Si38 2.34", "Si7": "P23 2.29, Si19 2.31, Si8 2.31"}, "loewdin_charges_e": {"P23": 0.01, "Si7": 0.23, "mean of all atoms": 0.04}, "moments_muB": {"cell": -1.0, "Si11": -0.31, "Si7": -0.23}, "gap_eV": {"r²SCAN+rVV10": 0.36, "HSE06-D3(BJ)": 0.54}, "dipole_e_Å": -0.36}, {"state": "intermediate 2", "is": "a minimum", "energy_eV": 0.3}, {"state": "saddle 3", "is": "a saddle", "energy_eV": 0.94, "imaginary_wavenumber_per_cm": 109, "bonded_neighbours_Å": {"P23": "Si11 2.21, Si7 2.26, Si38 2.33", "Si7": "P23 2.26, Si19 2.34, Si8 2.34, Si39 2.55"}, "loewdin_charges_e": {"P23": -0.07, "Si7": 0.24, "mean of all atoms": 0.04}, "moments_muB": {"cell": 1.0, "P23": 0.16, "Si39": 0.16, "Si7": 0.12}, "gap_eV": {"r²SCAN+rVV10": 0.41, "HSE06-D3(BJ)": 0.69}, "dipole_e_Å": -0.4, "other_bonds_since_the_reactants": "Si7–Si39 formed, and P23–Si39 parted"}, {"state": "intermediate 3", "is": "a minimum", "energy_eV": 0.55, "other_bonds_since_the_reactants": "Si7–Si39 formed, and P23–Si39 parted"}, {"state": "saddle 4", "is": "a saddle", "energy_eV": 1.28, "imaginary_wavenumber_per_cm": 127, "bonded_neighbours_Å": {"P23": "Si11 2.19, Si7 2.22", "Si7": "P23 2.22, Si39 2.39, Si19 2.44, Si38 2.55, Si8 2.62"}, "loewdin_charges_e": {"P23": -0.11, "Si7": 0.2, "mean of all atoms": 0.04}, "moments_muB": {"cell": 1.0, "P23": 0.41, "Si11": 0.12}, "gap_eV": {"r²SCAN+rVV10": 0.38, "HSE06-D3(BJ)": 0.69}, "dipole_e_Å": -0.28, "other_bonds_since_the_reactants": "Si7–Si38, Si7–Si39 and Si8–Si39 formed, and P23–Si38 and P23–Si39 parted"}, {"state": "intermediate 4", "is": "a minimum", "energy_eV": 0.55, "other_bonds_since_the_reactants": "Si7–Si38, Si7–Si39, Si8–P23 and Si8–Si39 formed, and P23–Si38 and P23–Si39 parted"}, {"state": "saddle 5", "is": "a saddle", "energy_eV": 1.25, "imaginary_wavenumber_per_cm": 271, "bonded_neighbours_Å": {"P23": "Si7 2.26, Si8 2.29, Si11 2.60", "Si7": "P23 2.26, Si39 2.28, Si11 2.31, Si38 2.33"}, "loewdin_charges_e": {"P23": -0.12, "Si7": 0.14, "mean of all atoms": 0.04}, "moments_muB": {"cell": 1.0, "Si19": 0.24, "Si11": 0.14}, "gap_eV": {"r²SCAN+rVV10": 0.26, "HSE06-D3(BJ)": 0.52}, "dipole_e_Å": -0.32, "other_bonds_since_the_reactants": "Si7–Si11, Si7–Si38, Si7–Si39, Si8–P23 and Si8–Si39 formed, and Si7–Si8, Si7–Si19, P23–Si38 and P23–Si39 parted"}, {"state": "intermediate 5", "is": "a minimum", "energy_eV": -0.55, "bonded_neighbours_Å": {"P23": "Si8 2.27, Si19 2.28, Si7 2.30", "Si7": "P23 2.30, Si39 2.32, Si11 2.32, Si38 2.35"}, "loewdin_charges_e": {"P23": -0.13, "Si7": 0.14, "mean of all atoms": 0.04}, "moments_muB": {"cell": 1.0, "Si11": 0.55}, "gap_eV": {"r²SCAN+rVV10": 0.49, "HSE06-D3(BJ)": 0.79}, "dipole_e_Å": -0.29, "other_bonds_since_the_reactants": "Si7–Si11, Si7–Si38, Si7–Si39, Si8–P23 and Si19–P23 formed, and Si7–Si8, Si7–Si19, Si11–P23, P23–Si38 and P23–Si39 parted"}, {"state": "saddle 6", "is": "a saddle", "energy_eV": -0.53, "imaginary_wavenumber_per_cm": 145, "bonded_neighbours_Å": {"P23": "Si8 2.27, Si19 2.28, Si7 2.30", "Si7": "P23 2.30, Si11 2.31, Si39 2.32, Si38 2.34"}, "loewdin_charges_e": {"P23": -0.13, "Si7": 0.13, "mean of all atoms": 0.04}, "moments_muB": {"cell": 1.0, "Si11": 0.36, "Si8": 0.16}, "gap_eV": {"r²SCAN+rVV10": 0.33, "HSE06-D3(BJ)": 0.5}, "dipole_e_Å": -0.27, "other_bonds_since_the_reactants": "Si7–Si11, Si7–Si38, Si7–Si39, Si8–P23 and Si19–P23 formed, and Si7–Si8, Si7–Si19, Si11–P23, P23–Si38 and P23–Si39 parted"}, {"state": "the path's end", "is": "a minimum", "energy_eV": -0.69, "bonded_neighbours_Å": {"P23": "Si7 2.28, Si19 2.28, Si8 2.33", "Si7": "P23 2.28, Si11 2.32, Si39 2.34, Si38 2.35"}, "loewdin_charges_e": {"P23": -0.13, "Si7": 0.12, "mean of all atoms": 0.04}, "moments_muB": {"cell": 1.0, "Si8": 0.57}, "gap_eV": {"r²SCAN+rVV10": 0.67, "HSE06-D3(BJ)": 1.01}, "dipole_e_Å": -0.29, "other_bonds_since_the_reactants": "Si7–Si11, Si7–Si38, Si7–Si39, Si8–P23 and Si19–P23 formed, and Si7–Si8, Si7–Si19, Si11–P23, P23–Si38 and P23–Si39 parted"}]}, "structures": {"about": "Positions in Å of the reacting groups and the atoms that hold them, with the vacuum along +z. The slab is periodic in its plane, so two bonded atoms may be printed a cell apart. The minima and saddles are r²SCAN+rVV10's.", "the path's start": "Si7 7.99 3.88 15.45; Si8 10.38 3.73 15.09; Si11 8.48 7.51 14.62; Si19 7.56 2.06 13.98; P23 7.63 5.56 13.82; Si38 5.63 5.62 12.64; Si39 9.39 5.55 12.37", "saddle 1": "Si7 8.28 3.82 15.17; Si8 10.62 3.75 15.30; Si11 8.52 7.52 14.64; Si19 7.54 1.97 13.96; P23 7.64 5.59 13.81; Si38 5.62 5.61 12.65; Si39 9.42 5.57 12.36", "saddle 2": "Si7 8.52 3.73 14.81; Si8 10.75 3.76 15.43; Si11 8.43 7.47 14.86; Si19 7.51 1.86 13.92; P23 7.62 5.60 13.84; Si38 5.61 5.59 12.65; Si39 9.42 5.59 12.39", "saddle 3": "Si7 8.64 4.01 14.39; Si8 10.68 3.79 15.51; Si11 8.45 7.56 14.72; Si19 7.54 2.02 13.86; P23 7.22 5.76 14.38; Si38 5.59 5.66 12.70; Si39 9.46 5.41 12.42", "saddle 4": "Si7 7.71 4.63 14.08; Si8 10.13 3.96 14.82; Si11 8.35 7.40 14.90; Si19 7.41 2.22 13.83; P23 6.87 5.97 15.65; Si38 5.71 5.48 12.75; Si39 9.36 5.50 12.59", "saddle 5": "Si7 7.64 5.57 13.68; Si8 10.11 4.11 14.67; Si11 8.55 7.23 15.01; Si19 7.46 2.00 13.97; P23 8.18 4.76 15.72; Si38 5.57 5.56 12.63; Si39 9.50 5.48 12.36", "saddle 6": "Si7 7.57 5.53 13.91; Si8 10.29 3.73 14.65; Si11 8.34 7.45 14.95; Si19 7.57 1.95 13.89; P23 8.10 3.72 15.23; Si38 5.58 5.58 12.68; Si39 9.33 5.59 12.40", "the path's end": "Si7 7.59 5.48 13.91; Si8 10.40 3.73 15.06; Si11 8.49 7.44 14.75; Si19 7.59 1.98 13.91; P23 8.08 3.73 15.28; Si38 5.59 5.58 12.68; Si39 9.37 5.59 12.39"}, "notes_on_the_results": {"doubts": ["The program warned of the lowest product in HSE06-D3(BJ) (dispersion reference change)."]}, "run_times": ["r²SCAN+rVV10 relaxation in our DFT code, with the learned potential PET-MAD choosing the steps, 6 runs (144 atoms): 179 to 424 s each on 16 vCPUs (AMD EPYC).", "r²SCAN+rVV10 single point in our DFT code, with a search for lower electronic states, 19 runs (144 atoms): 102 to 566 s each on 16 vCPUs (AMD EPYC, Intel Xeon).", "search for the step's paths with the learned potential PET-MAD and D3(BJ) (144 atoms): 4,065 s on 16 vCPUs (AMD EPYC).", "r²SCAN+rVV10 search for saddles and their ends in our DFT code, with the learned potential PET-MAD choosing the steps (144 atoms): 15,750 s on 16 vCPUs (Intel Xeon).", "rev-vdW-DF2 single point in our DFT code, with a search for lower electronic states, 2 runs (144 atoms): 128 to 163 s each on 16 vCPUs (AMD EPYC).", "RPBE single point in our DFT code, with a search for lower electronic states, 2 runs (144 atoms): 71 to 93 s each on 16 vCPUs (AMD EPYC).", "HSE06-D3(BJ) single point in our DFT code, with a search for lower electronic states, 2 runs (144 atoms): 18 to 23 s each on one H200.", "rev-vdW-DF2 single points on 8 structures in our DFT code, with a search for lower electronic states (144 atoms): 1,241 s on 16 vCPUs (AMD EPYC).", "RPBE single points on 8 structures in our DFT code, with a search for lower electronic states (144 atoms): 913 s on 16 vCPUs (AMD EPYC).", "HSE06-D3(BJ) single points on 8 structures in our DFT code, with a search for lower electronic states (144 atoms): 186 s on one H200.", "r²SCAN+rVV10 force constants by finite differences in our DFT code, 9 runs (144 atoms): 1,040 to 1,529 s each on 16 vCPUs (AMD EPYC)."]}